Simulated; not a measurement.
{"series": "The resistivity of Rh in place of an atom in conductors for wiring", "what_changes": "the conductor, and the site in a compound", "about": "These values are gathered from the members' own records, and the series may have further members that aren't given here. A pair of members is compared in the methods that have both. The methods disagree on it if two put it in opposite orders, each by more than any stated margin, and it's otherwise too close to tell if one is within that margin. Signs are counted likewise. A percentage is null where the mean size is within the margin. Agreement between methods doesn't show that they're right.", "quantities": [{"quantity": "the added resistivity in the dilute limit, in µΩ·cm per at.%, as a mean over directions", "methods_and_checks": ["The cold residual resistivity of a lone relaxed defect, by plane-wave PAW DFT, with no spin–orbit coupling. This method passed its lab check on elemental metals. The main method differed from the measured residual resistivities of 67 solutes and vacancies, in 12 elemental metals, by 30% on average, where our limit for passing is 35%. The 6 vacancies were off by a factor of 1.6 on average (5 too high), and the 12 solutes in cobalt by a factor of 1.6 on average (11 too low). The worst was a magnetic solute, too low by a factor of 4.9 in r²SCAN, but within a quarter in three other functionals. The main method differed from 6 less certain values, among them Ru's only two, by a factor of 2.3 on average. We found no measurement for Rh, Ir or a compound."], "members": [{"member": "Cu: Rh on the Cu site", "r²SCAN": 3.49, "PBEsol": 3.58, "RPBE": 3.51, "LAK": 3.4}, {"member": "Al3Sc: Rh bound to a vacancy on the Sc site", "r²SCAN": 27.7, "PBEsol": 27.7, "RPBE": 26.8, "LAK": 27.5}, {"member": "Al3Sc: Rh on the Al site", "r²SCAN": 20.1, "PBEsol": 19.7, "RPBE": 18.8, "LAK": 20.5}, {"member": "CoSi2: Rh on the Co site", "r²SCAN": 4.03, "PBEsol": 3.6, "RPBE": 3.72, "LAK": 4.54}, {"member": "CoSi2: Rh on the Si site", "r²SCAN": 27.6, "PBEsol": 27.3, "RPBE": 27.5, "LAK": 27.8}, {"member": "CuAl2: Rh on the Al site", "note": "In r²SCAN it lies 0.4 eV above two separate defects, Rh on the Cu site and Cu on the Al site, so it's probably only metastable against parting into those.", "r²SCAN": 12.1, "PBEsol": 11.1, "RPBE": 10.5, "LAK": 12.5}, {"member": "CuAl2: Rh on the Cu site", "r²SCAN": 3.62, "PBEsol": 3.32, "RPBE": 3.11, "LAK": 3.7}, {"member": "Ir: Rh on the Ir site", "note": "Spin–orbit coupling, which these values lack, raises the small cell's by 60%.", "r²SCAN": 0.181, "PBEsol": 0.169, "RPBE": 0.176, "LAK": 0.227}, {"member": "Mo: Rh on the Mo site", "r²SCAN": 5.85, "PBEsol": 5.64, "RPBE": 5.89, "LAK": 6.26}, {"member": "NiAl: Rh on the Al site", "note": "In r²SCAN it lies 0.6 eV above two separate defects, Rh on the Ni site and Ni on the Al site, so it's probably only metastable against parting into those.", "r²SCAN": 8.28, "PBEsol": 8.25, "RPBE": 8.27, "LAK": 8.41}, {"member": "NiAl: Rh on the Ni site", "r²SCAN": 2.34, "PBEsol": 2.24, "RPBE": 2.18, "LAK": 2.5}, {"member": "NiSi: Rh on the Ni site", "r²SCAN": 3.41, "PBEsol": 3.32, "RPBE": 3.3, "LAK": 3.53}, {"member": "NiSi: Rh on the Si site", "note": "In r²SCAN it lies 1.0 eV above two separate defects, Rh on the Ni site and Ni on the Si site, so it's probably only metastable against parting into those.", "r²SCAN": 23.9, "PBEsol": 23.1, "RPBE": 23.3, "LAK": 24.5}, {"member": "Ru: Rh on the Ru site", "r²SCAN": 0.503, "PBEsol": 0.481, "RPBE": 0.502, "LAK": 0.55}, {"member": "RuAl: Rh on the Al site", "note": "In r²SCAN it lies 1.4 eV above two separate defects, Rh on the Ru site and Ru on the Al site, so it's probably only metastable against parting into those.", "r²SCAN": 7.09, "PBEsol": 7.17, "RPBE": 7.21, "LAK": 7.06}, {"member": "RuAl: Rh on the Ru site", "r²SCAN": 0.689, "PBEsol": 0.668, "RPBE": 0.714, "LAK": 0.731}, {"member": "Ta: Rh on the Ta site", "r²SCAN": 2.3, "PBEsol": 2.18, "RPBE": 2.32, "LAK": 2.64}, {"member": "TiSi2: Rh on the Si site", "r²SCAN": 37.6, "PBEsol": 37.8, "RPBE": 37.4, "LAK": 37.2}, {"member": "TiSi2: Rh on the Ti site", "r²SCAN": 33.1, "PBEsol": 32.2, "RPBE": 32.5, "LAK": 33.7}, {"member": "Al: Rh on the Al site", "r²SCAN": 4.16, "PBEsol": 3.88, "RPBE": 3.77, "LAK": 4.23}, {"member": "Co: Rh on the Co site"}, {"member": "Nb: Rh on the Nb site", "r²SCAN": 1.94, "PBEsol": 1.88, "RPBE": 1.94, "LAK": 2.06}, {"member": "W: Rh on the W site", "r²SCAN": 9.5, "PBEsol": 8.74, "RPBE": 9.59, "LAK": 11.7}, {"member": "Ag: Rh on the Ag site", "r²SCAN": 2.69, "PBEsol": 2.87, "RPBE": 2.78, "LAK": 2.42}, {"member": "Au: Rh on the Au site", "r²SCAN": 2.59, "PBEsol": 2.59, "RPBE": 2.71, "LAK": 2.66}, {"member": "Ni: Rh on the Ni site"}, {"member": "Pd: Rh on the Pd site"}, {"member": "Pt: Rh on the Pt site"}, {"member": "V: Rh on the V site"}]}]}